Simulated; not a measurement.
{"formula": "Ba3Y2O6", "space_group": "I4/mmm", "property": "thermal expansion", "method": {"name": "harmonic phonons by finite displacements in r²SCAN", "program": "Our DFT code for the forces and phonopy 4.13 for the interpolation, with our own scripts for the force constants and sums", "known_error": "In our tests of r²SCAN, 11 of 136 crystals with a measured structure had an imaginary mode, and in 7 crystals whose lowest mode was at 20i to 73i cm⁻¹, VASP's lay within 9 cm⁻¹ of it."}, "notes": ["Wavevectors q are in the reciprocal axes of the conventional cell.", "The remaining notes are on the crystal's structure and ground state.", "The gap in r²SCAN is typically 20 to 30% too narrow, by our tests."], "caution": "The crystal's structure or ground state is in some doubt; see the notes after the results.", "structure": {"cell": {"a": 4.374, "c": 21.475}, "sites": [["Ba", "2a", 0, 0, 0], ["Ba", "4e", 0, 0, 0.1828], ["Y", "4e", 0, 0, 0.3987], ["O", "4e", 0, 0, 0.3001], ["O", "8g", 0, 0.5, 0.0826]], "relaxed_in": "r²SCAN", "starting_structure": "a calculated one from the Materials Project"}, "values": {"mean_linear_expansion_at_300_K_1e-6_per_K": null}, "ground_state": {"method": "r²SCAN", "program": "our DFT code", "energy_above_hull_meV_per_atom": 48, "magnetic_order": "none"}, "notes_on_the_results": {"notes": ["No expansion was calculated, since the quasi-harmonic approximation needs every phonon to be real.", "There are imaginary modes at 7 of the 10 wavevectors that were calculated. The lowest calculated mode is 83i cm⁻¹ at q = (1/2, 1/2, 0). It has 84% of its kinetic energy on O and 14% on Ba. O moves furthest. So the crystal would distort at 0 K, unless zero-point motion prevents it. Heat can make such a structure stable, which harmonic phonons can't show.", "The remaining notes are on the crystal's structure and ground state.", "Learned potentials relaxed some other structures of this formula and put them higher, and DFT didn't calculate them, so one may still be lower."]}, "run_times": {"this_property": ["Our DFT code, r²SCAN single point (11 atoms, 256 k-points): 15 s on 4 vCPUs (AMD EPYC).", "Our DFT code, r²SCAN single point, 68 runs: from 8 s (11 atoms, 256 k-points) to 2.1 min (44 atoms, 64 k-points) on 16 vCPUs, summing to 40 min.", "Our DFT code, r²SCAN DFPT permittivity and Born charges with their ground state (11 atoms, 72 k-points, further k-points of its own for the field's response): 8 s on 16 vCPUs (AMD EPYC).", "phonopy, phonon spectrum and thermal properties from given force constants (11 atoms): 3 s on 4 vCPUs (AMD EPYC).", "phonopy, phonon density of states from given force constants (11 atoms): 2 s on 4 vCPUs (AMD EPYC).", "Together these used 11 vCPU-hours."]}}